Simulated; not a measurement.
{"formula": "HgZnSe2", "space_group": "Pmn2_1", "property": "electronic permittivity and Born charges", "method": {"name": "HSE06 perturbation theory, with the ions held, on the structure from r²SCAN+rVV10", "program": "dft", "known_error": "In our tests of HSE06 on 19 crystals without moments, the electronic permittivity was typically 2% from the measured one, and at worst 35% too low."}, "notes": ["The structure's stability wasn't tested in HSE06.", "The values leave out spin–orbit coupling."], "caution": "Some of these results are doubtful; see the notes after them.", "structure": {"cell": {"a": 4.126, "b": 7.275, "c": 6.785}, "sites": [["Hg", "2a", 0, 0.0999, 0], ["Zn", "2a", 0, 0.4208, 0.4967], ["Se", "2a", 0, 0.1036, 0.6089], ["Se", "2a", 0, 0.4406, 0.134]], "relaxed_in": "r²SCAN+rVV10", "starting_structure": "a calculated one from the Alexandria database"}, "values": {"electronic_permittivity": null, "refractive_index": null, "principal_refractive_indices": null, "birefringence": null, "reflectance_below_the_gap": null, "electronic_polarisability_Å3_per_formula_unit": null, "electronic_permittivity_tensor": null, "born_charges_e": null}, "ground_state": {"method": "r²SCAN+rVV10", "program": "dft", "energy_above_hull_meV_per_atom": 33, "magnetic_order": "none"}, "notes_on_the_results": {"notes": ["The numbers that follow are only as calculated, and are too unsure to count as results. The response to a field didn't converge with the k-points of our usual mesh, and no finer one was run. The DFT code puts the error of ε∞ at 1.6.", "Electronic permittivity ε∞, with the ions held: 7.41 along a, 7.67 along b and 7.32 along c, with a mean of 7.47. Well below the gap and above the vibrations, the mean gives a refractive index of 2.733, and the birefringence is 0.064.", "Born charges in e, as means over directions: Hg +2.62, Zn +2.09, Se1 −2.46, Se2 −2.26.", "Where the gap without exact exchange is narrow or closed, as it is here, HSE06's electronic permittivity can be far off.", "The remaining notes are on the crystal's structure and ground state.", "Another structure of this formula, one from Alexandria in space group I-42d, lies 17 meV per atom below the crystal.", "In r²SCAN+rVV10, a gap as narrow as this crystal's is often half the real one, or less."]}, "run_times": {"this_property": ["HSE06 single point (8 atoms, 54 k-points): 13 s on 16 vCPUs (AMD EPYC).", "HSE06 DFPT permittivity and Born charges with their ground state (8 atoms, 54 k-points, 360-point k-mesh for the field's response in a reduced basis, 18-point k-mesh for the exact exchange in that response): 10 min on 32 vCPUs (AMD EPYC).", "Together these used 5.5 vCPU-hours."]}}